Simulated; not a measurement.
{"step": "acac* + N2H4* → Hacac* + NH2NH*", "abbreviations": {"Hacac": "acetylacetone (enol), C5H8O2", "acac": "acetylacetonate, C5H7O2"}, "face": "Rh(111)", "about": "Part of a network of reactions for the thermal atomic layer deposition of Rh on itself. The slab was cut from the crystal at rev-vdW-DF2's lattice (a = 3.811 Å), and is 6.6 Å thick, with its lowest 50% of atoms held. In rev-vdW-DF2's tests of this slab with Cl, CO and an adatom, a finer k-mesh than the energies' moved an energy of adsorption by up to 0.01 eV (0.6%), a wider cell (where the site was the same) by 0.04 eV (2.1%), and more held layers by 0.06 eV (3.0%), where the percentages are of those energies' mean size. The clean slab has no moment in rev-vdW-DF2, but r²SCAN+rVV10 has a magnetic state that is 3 meV an atom lower, which isn't used.", "method": "Plane-wave PAW DFT in our DFT code. rev-vdW-DF2 made the structures and vibrations, from starts that learned potentials proposed, and r²SCAN+rVV10, optB88-vdW and RPBE are single points on those structures. optB88-vdW is close kin to rev-vdW-DF2, so their agreement shows little, and RPBE has no dispersion, so it binds large fragments too weakly. A star marks what is adsorbed. Each fragment is alone in its cell on a clean face, where a film that grows is crowded and rough. Energies are electronic, with no zero-point energy unless they say so. The slab is Rh64, with its lowest 32 atoms held, in a cell of 1.01 nm² by 25 Å, with a dipole correction. Its k-mesh is 2×2 shifted for structures and 3×3 shifted for energies, which are extrapolated from a Gaussian smearing of 0.2 eV. Each energy had a search for lower electronic states. rev-vdW-DF2's also tested for a magnet, and the other methods have spin only where it found one. Wavenumbers are with the slab held still, so by the reduced mass the stretch of a bond to one of its atoms is too low, by up to about half where that atom is much the lighter. Reactants and products are each at their lowest found, and apart, from runs that aren't among those timed here. Atoms count as bonded within 1.22 times the sum of their covalent radii plus 0.1 Å, and hollows of different stacking aren't told apart.", "search": "The learned potential PET-MAD began 18 scans and 40 guesses with the bonds half made, and refined the lowest, which it also tried at 24 other places. Another learned potential climbed from 32 copies of the lowest tops. DFT tried 3 of the lowest paths, and a lower one may exist. Moves between sites and conformers are taken to be faster than the step. One calculator jumped between all these structures, which is the likely cause of any warning on its trajectory's energy.", "known_errors": ["Against 15 barriers of small molecules on Ru, Rh, Ir and NiAl, derived from measurements (three are those of functionals that match molecular beams, one of them RPBE), the mean absolute error was 0.41 eV (46% of the mean size) in rev-vdW-DF2, 0.50 (55%) in r²SCAN+rVV10, 0.35 (39%) in optB88-vdW and 0.16 (18%) in RPBE. On average rev-vdW-DF2 put the 7 from the gas 0.56 eV (77%) too low, the 5 splittings on the surface 0.29 eV (31%) too low and the 3 recombinations 0.28 eV (22%) too high. In rev-vdW-DF2, 29 differences between them of over 0.2 eV (0.87 on average) were 58% off, and 86% had the right sign. So rev-vdW-DF2 missed our pass mark (0.2 eV and 25%, with differences under 50% off and 85% right in sign). RPBE met it. Trends between faces are barely tested. No measured case had a halogen, a precursor or a large ligand, or was on Mo or a silicide.", "A random 162 steps were searched again on PET-MAD alone, about three times as hard and from another seed. In rev-vdW-DF2 its top was over 0.1 eV lower (about 14% of a typical barrier) in 24, and that much higher in 11. Only 10 of the lower ones were converged saddles that lead to the products, and those were at most 0.5 eV lower.", "As a test of the program alone, VASP made r²SCAN+rVV10 single points on the same structures for 1099 steps of smaller fragments without spin. Its barriers differed from our DFT code's by a mean 0.004 eV (0.6% of their mean size), and by at most 0.03."], "outcome": "The top is a saddle that was converged on DFT's forces, with a negative curvature along its mode. DFT relaxations from its two sides gave the structures before and after it. Those could stop at 0.05 eV/Å, so either may be a shelf and no true minimum.", "top_above_the_reactants_eV": {"rev-vdW-DF2": 0.26, "r²SCAN+rVV10": 0.28, "optB88-vdW": 0.29, "RPBE": 0.37, "range": "0.11 eV, 37% of their mean size (0.03 eV without RPBE)"}, "reaction_energy_eV": {"rev-vdW-DF2": -0.29, "r²SCAN+rVV10": -0.32, "optB88-vdW": -0.24, "RPBE": -0.22, "range": "0.10 eV, 37% of their mean size (0.08 eV without RPBE)", "signs": "agree"}, "rates": {"about": "By transition-state theory, at kT/h over the highest in free energy of the top and the two sides, with no tunnelling, diffusion or count of equivalent paths. Where two fragments meet, a constant is per site, and is to be multiplied by both coverages. The adsorbate's atoms vibrate harmonically on a rigid slab, with imaginary modes and those under 50 cm⁻¹ raised to that, which understates the entropy of what is loosely bound.", "°C": [200, 300, 400], "forward": {"rev-vdW-DF2_zero_point_change_to_the_top_eV": -0.12, "rev-vdW-DF2_prefactor_over_the_top_at_300_°C_per_s": "9.2e+11", "log10_rate_constant_per_s": {"rev-vdW-DF2": [10.4, 10.7, 10.9], "r²SCAN+rVV10": [10.3, 10.6, 10.8], "optB88-vdW": [10.2, 10.5, 10.7], "RPBE": [9.3, 9.8, 10.1], "range": [1.1, 0.9, 0.8], "range_without_RPBE": [0.2, 0.2, 0.2]}}, "backward": {"rev-vdW-DF2_zero_point_change_to_the_top_eV": -0.12, "rev-vdW-DF2_prefactor_over_the_top_at_300_°C_per_s": "8.8e+12", "log10_rate_constant_per_s": {"rev-vdW-DF2": [8.2, 9.1, 9.7], "r²SCAN+rVV10": [7.7, 8.7, 9.4], "optB88-vdW": [8.5, 9.3, 9.9], "RPBE": [7.9, 8.8, 9.5], "range": [0.8, 0.6, 0.5], "range_without_RPBE": [0.8, 0.6, 0.5]}}}, "in_rev-vdW-DF2": {"apart": {"acac*": "C to 1 Rh (×3); O to 2 Rh; O to 1 Rh", "N2H4*": "N to 1 Rh (×2)", "Hacac*": "C to 1 Rh (×3); O to 1 Rh (×2)", "NH2NH*": "N to 2 Rh; N to 1 Rh"}, "along_the_path": {"before": {"eV_against_the_top_on_the_structures_mesh": -0.55, "parting_N18–H19_Å": 1.04, "forming_O14–H19_Å": 1.83, "bonded": "C to 1 Rh (×2); O to 1 Rh (×2); C to 2 Rh; N to 1 Rh (×2)"}, "top": {"eV_against_the_top_on_the_structures_mesh": 0.0, "parting_N18–H19_Å": 1.57, "forming_O14–H19_Å": 1.08, "bonded": "C to 1 Rh (×2); O to 1 Rh (×2); C to 2 Rh; N to 1 Rh (×2)"}, "after": {"eV_against_the_top_on_the_structures_mesh": -0.01, "parting_N18–H19_Å": 1.94, "forming_O14–H19_Å": 1.01, "bonded": "C to 1 Rh (×2); O to 1 Rh (×2); C to 2 Rh; N to 1 Rh (×2)"}}, "at_the_top": {"bonds_to_the_slab_Å": {"C5–Rh(s)": [2.16], "O6–Rh(s)": [2.09], "C7–Rh(s)": [2.29, 2.52], "C9–Rh(s)": [2.12], "O14–Rh(s)": [2.21], "N15–Rh(s)": [2.12], "N18–Rh(s)": [2.08]}, "own_bonds_Å": {"C1–C5": 1.52, "C5–O6": 1.35, "C5–C7": 1.49, "C7–C9": 1.45, "C9–C10": 1.5, "C9–O14": 1.42, "N15–N18": 1.46}, "bader_charge_e": -0.67, "bader_charges_e": {"C1": 0.02, "C5": 0.57, "O6": -1.02, "C7": -0.15, "C9": 0.41, "C10": 0.04, "O14": -1.07, "N15": -0.67, "N18": -0.67}, "work_function_eV": {"clean": 5.43, "with_it": 4.04}, "d_band_centre_of_the_bonded_atoms_when_clean_eV": -1.77, "largest_move_of_a_slab_atom_Å": 0.11, "wavenumbers_cm-1": "289i 96 110 119 158 180 188 204 212 232 236 266 271 305 362 381 399 451 482 494 553 569 622 668 732 819 831 869 923 952 965 985 1013 1051 1062 1082 1125 1163 1190 1232 1313 1336 1337 1346 1408 1411 1418 1420 1554 2015 2778 2896 2899 2969 2973 3011 3039 3255 3334 3363", "structure_Å": "C1 0.00 0.00 3.07; H2 0.33 0.22 4.10; H3 -1.08 0.20 2.99; H4 0.17 -1.07 2.86; C5 0.80 0.86 2.10; O6 2.11 0.57 2.07; C7 0.33 2.26 1.92; H8 -0.76 2.38 2.07; C9 1.10 3.48 2.11; C10 2.30 3.55 3.02; H11 2.90 4.44 2.78; H12 1.95 3.65 4.06; H13 2.91 2.65 2.92; O14 0.38 4.70 2.13; N15 -1.54 7.02 2.10; H16 -0.66 7.09 2.63; H17 -2.24 7.68 2.49; N18 -2.00 5.63 2.08; H19 -0.69 4.78 2.27; H20 -2.84 5.57 2.67; Rh(s) 0.14 0.56 0.07; Rh(s) 2.82 0.60 0.11; Rh(s) 1.50 2.99 0.09; Rh(s) 0.21 5.26 0.00; Rh(s) -1.20 7.58 0.09; Rh(s) -2.54 5.27 0.11"}}, "notes_on_the_results": {"doubts": ["The minimum just before the top, with the reactants side by side, lies 0.27 eV below them apart, so the barrier from there is that much higher."]}, "run_times": ["a search for a fragment's poses with the learned potential PET-MAD (78 atoms): 331 s on 16 vCPUs (AMD EPYC).", "a search for a step's saddles with the learned potential PET-MAD (84 atoms): 1,610 s on 16 vCPUs (AMD EPYC).", "rev-vdW-DF2 search for a saddle and its ends in our DFT code, with the learned potential PET-MAD choosing the steps (84 atoms): 944 s on 16 vCPUs (AMD EPYC).", "rev-vdW-DF2 relaxation of a slab in our DFT code (64 atoms): 27 s on 16 vCPUs (AMD EPYC).", "rev-vdW-DF2 single point on a slab in our DFT code, with a search for lower electronic states, 3 runs (64 to 84 atoms): 18 to 424 s each on 16 vCPUs (AMD EPYC).", "r²SCAN+rVV10 single point on a slab in our DFT code, with a search for lower electronic states, 2 runs (64 to 84 atoms): 101 to 238 s each on 16 vCPUs (AMD EPYC).", "optB88-vdW single point on a slab in our DFT code, with a search for lower electronic states, 2 runs (64 to 84 atoms): 40 to 73 s each on 16 vCPUs (AMD EPYC).", "RPBE single point on a slab in our DFT code, with a search for lower electronic states, 2 runs (64 to 84 atoms): 29 to 66 s each on 16 vCPUs (AMD EPYC).", "searches for saddles and their ends with a learned potential, and not DFT (84 atoms): 18 s on one shared H100.", "rev-vdW-DF2 force constants of an adsorbate by finite differences in our DFT code, 4 runs (84 atoms): 442 to 611 s each on 16 vCPUs (AMD EPYC)."]}